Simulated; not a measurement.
{"formula": "NiIrPt", "space_group": "P4mm", "property": "orbital make-up of the electronic states", "method": {"name": "r²SCAN, with Löwdin's projections of the states", "program": "our DFT code", "known_error": "In our tests on 61 crystals, our DFT code and VASP agreed within 0.05 eV on a centre and 1 point on a share nine times in ten, but another choice of orbitals often changes a share by 10 to 60% of itself, and typically moves a centre by 0.1 eV, or by 0.3 for an early metal's d and 0.7 for a metal's p."}, "notes": ["Our DFT code projects the states on free atoms' orbitals, made orthogonal by Löwdin's method, and our own script averages over energy, so counts and shares are approximate.", "A shell's centre is the mean energy of the middle 80% of its filled states, over all its element's atoms, and its marks are the means around their 10% and 90% points. Its count includes its share of the bonds, so a formally empty shell has one too.", "Energies are from the Fermi level, and states are counted down to −12 eV. A shell may have gaps between its marks, so its centre is a mean and needn't be a level. Weight in a distant band can pull a mark far out, and the centre too.", "Densities of states are of both spins, and are converged to about 5%, except beside narrow peaks and in dips. Those at the Fermi level are averaged over about 0.1 eV, so beside a steep edge they take in its tail.", "The rest of the states lies in shells that aren't named, such as most elements' outer s, or in no orbital, as between the atoms. Most metals' empty p shells aren't projected on, so their neighbours' counts and shares take in part of that weight.", "These states are calculated without spin–orbit coupling, which would split Ir 5d and Pt 5d.", "The remaining notes are on the crystal's structure and ground state.", "r²SCAN can give a metal moments that are too large, or that the real one lacks, and can choose the wrong order."], "structure": {"cell": {"a": 2.713, "c": 10.982}, "sites": [["Ni", "1a", 0, 0, 0], ["Ni", "1a", 0, 0, 0.3258], ["Ir", "1a", 0, 0, 0.6536], ["Ir", "1b", 0.5, 0.5, 0.4843], ["Pt", "1b", 0.5, 0.5, 0.1621], ["Pt", "1b", 0.5, 0.5, 0.8375]], "relaxed_in": "r²SCAN", "starting_structure": "a calculated one from the Alexandria database"}, "values": {"filled_shells": {"Ni 3d": {"electrons_per_atom": 8.7, "centre_eV": -2.07, "lower_mark_eV": -4.4, "upper_mark_eV": -0.6}, "Ir 5d": {"electrons_per_atom": 7.9, "centre_eV": -3.84, "lower_mark_eV": -6.8, "upper_mark_eV": -0.8}, "Pt 5d": {"electrons_per_atom": 9.0, "centre_eV": -3.82, "lower_mark_eV": -6.2, "upper_mark_eV": -1.1}}, "states_at_the_fermi_level_per_eV_per_atom": 0.75, "mean_states_per_eV_per_atom_in_ranges_from_the_fermi_level": {"−1.5 to 0 eV": 1.39, "−0.3 to 0 eV": 0.98, "0 to 0.3 eV": 0.98, "0 to 1.5 eV": 0.76}, "shares_at_the_fermi_level_percent": {"Ni 3d": 38, "Ir 5d": 32, "Pt 5d": 23, "the rest": 7}, "states_at_the_fermi_level_per_eV_per_atom_of_its_element": {"Ni 3d": 0.86, "Ir 5d": 0.71, "Pt 5d": 0.52}}, "ground_state": {"method": "r²SCAN", "program": "our DFT code", "energy_above_hull_meV_per_atom": 46, "magnetic_order": "antiferromagnetic"}, "notes_on_the_results": {"notes": ["Within 1.5 eV of the Fermi level the density of states, per eV and atom and averaged over about 0.1 eV, is highest (1.71) at −1.00 eV. Within 1.5 eV of the Fermi level it is lowest (0.26) at +1.45 eV."]}, "run_times": {"this_property": ["Our DFT code, r²SCAN single point with density of states (12 atoms, 9×9×9 k-mesh, 17×17×17 k-mesh for the density of states, spin-polarised): 2.0 min on 16 vCPUs (AMD EPYC)."]}}